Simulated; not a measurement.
{"formula": "CaAl2O(BO3)2", "space_group": "R32", "property": "relaxed structure and formation energy", "method": {"name": "r²SCAN", "program": "dft", "known_error": "On oxides and halides in our tests, it missed measured formation enthalpies by 0.07 eV per atom and volumes by 1% on average. Its competing phases and elements may have used any of our builds. Put on one zero, their energies agreed within 0.13 meV per atom in nine of ten, but about one magnetic run in fifty ended in another state."}, "notes": ["A learned potential took the relaxation's first steps, and DFT finished it. No distortion of lower symmetry was looked for, except any that an order of spins or orbitals brings, so the crystal may be unstable against one.", "The hull is built from a list of measured and predicted phases of these elements, in the same method. Most of those were relaxed by a learned potential and then loosely by DFT, which in a few left the potential's cell as it was.", "A label such as O1 counts that element's sites, in the structure's order.", "The formation energy is relative to fcc Ca, fcc Al, α-rhombohedral B and O₂ molecules.", "The gap in r²SCAN is typically 20 to 30% too narrow, by our tests."], "values": {"formation_energy_eV_per_atom": -3.062, "energy_above_hull_meV_per_atom": 28, "cohesive_energy_eV_per_atom": 6.52, "band_gap_eV": 5.38, "gap_is_direct": false, "least_direct_gap_eV": 5.4, "density_g_per_cm3": 2.41, "volume_Å3_per_atom": 13.09, "magnetic_order": "none", "dimensions_of_bonding": 3, "is_polar": false, "nearest_neighbours_Å": {"B–O": 1.37, "Al–O": 1.68, "Ca–O": 2.39}, "neighbours": {"Ca": "6 O at 2.39 Å [CaO₆ trigonal prism]", "Al": "4 O (1 at 1.68 and 3 at 1.78 Å) [AlO₄ tetrahedron, angles 104 to 115°]", "B": "3 O at 1.37 Å", "O1": "2 Al at 1.68 Å (180° apart)", "O2": "1 B at 1.37 Å, 1 Al at 1.78 Å (B–O–Al 130°) and 1 Ca at 2.39 Å"}, "shortest_distances_of_other_pairs_Å": {"Al–Al": 3.35, "Ca–Al": 3.57}, "lowest_mixture_of_other_formulas": [{"formula": "CaB2O4", "space_group": "Pccn", "share_of_atoms": 0.583, "formation_energy_eV_per_atom": -2.935, "structure_is_from": "the Materials Project"}, {"formula": "Al2O3", "space_group": "R-3c", "share_of_atoms": 0.417, "formation_energy_eV_per_atom": -3.308, "structure_is_from": "the Materials Project"}], "energy_above_that_mixture_meV_per_atom": 28}, "structure": {"cell": {"a": 4.802, "c": 23.599}, "sites": [["Ca", "3a", 0, 0, 0], ["Al", "6c", 0, 0, 0.4289], ["B", "6c", 0, 0, 0.2675], ["O", "3b", 0, 0, 0.5], ["O", "18f", 0.0314, 0.4011, 0.9362]], "relaxed_in": "r²SCAN", "before_relaxation": {"source": "a calculated one from the Open Quantum Materials Database", "space_group": "R32", "cell": {"a": 4.798, "c": 23.477}, "sites": [["Ca", "3a", 0, 0, 0], ["Al", "6c", 0, 0, 0.4288], ["B", "6c", 0, 0, 0.2674], ["O", "3b", 0, 0, 0.5], ["O", "18f", 0.0316, 0.3982, 0.9362]]}}, "notes_on_the_results": {"notes": ["Through its 6 O, Ca shares corners with 6 Al and 6 B. Through its 4 O, Al shares corners with 3 Ca, 1 Al (Al–O–Al 180°) and 3 B. Through its 3 O, B shares corners with 3 Ca and 3 Al.", "Another structure of this formula, one from the Materials Project in space group R-3c, lies 8 meV per atom below the crystal. That structure has a formation energy of −3.071 eV per atom and 13.1 Å³ per atom, and is listed with 24 atoms in its primitive cell. On its own mesh of k-points, that structure's gap is 5.5 eV in r²SCAN. The Materials Project or the COD lists a sample in that space group.", "No moments survive from a start with parallel spins.", "The band gap is indirect, from the zone-boundary point k = (0.5, 0, 0.5) to Γ. The least direct gap lies at Γ. Here k is in the reciprocal axes of the conventional cell."]}, "run_times": {"relaxation_and_ground_state": ["The learned potential PET-MAD, first guess at the structure, which DFT may not use (12 atoms): 10 s on 4 vCPUs (Intel Xeon).", "r²SCAN single point, 2 runs (12 atoms): 10 s (64 k-points, spin-polarised) and 11 s (256 k-points) on 4 vCPUs (AMD EPYC).", "r²SCAN relaxation (12 atoms, 64 k-points, 4 steps): 9 s on 4 vCPUs (AMD EPYC).", "r²SCAN single point with band energies, 3 runs (12 atoms, 64 k-points): from 8 s (bands at 12 k-points) to 11 s (bands at 48 k-points) on 4 vCPUs (AMD EPYC), summing to 29 s.", "Together these used 4.6 vCPU-minutes."]}}